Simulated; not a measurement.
{"formula": "Sr3Ag4Si4", "space_group": "Immm", "property": "relaxed structure and formation energy", "method": {"name": "r²SCAN", "program": "dft", "known_error": "On alloys and other crystals with few anions or none in our tests, it missed measured formation enthalpies by 0.05 eV per atom and volumes by 1.5% on average. Its competing phases and elements may have used any of our builds. Put on one zero, their energies agreed within 0.13 meV per atom in nine of ten, but about one magnetic run in fifty ended in another state."}, "notes": ["A learned potential took the relaxation's first steps, and DFT finished it. No distortion of lower symmetry was looked for, except any that an order of spins or orbitals brings, so the crystal may be unstable against one.", "The hull is built from a list of measured and predicted phases of these elements, in the same method. Most of those were relaxed by a learned potential and then loosely by DFT, which in a few left the potential's cell as it was.", "In our tests the cohesive energies of 22 transition metals missed by 0.4 eV per atom on average, and a compound carries its elements' errors in proportion.", "The states at the Fermi level are averaged over about 0.1 eV.", "A label such as Sr1 counts that element's sites, in the structure's order.", "The formation energy is relative to fcc Sr (ferromagnetic in r²SCAN, unlike the real metal; the moments lower that metal by about 8 meV per Sr atom), fcc Ag and diamond Si.", "Our list of phases has no other structure of this formula, so none was compared."], "values": {"formation_energy_eV_per_atom": -0.338, "energy_above_hull_meV_per_atom": 82, "cohesive_energy_eV_per_atom": 3.57, "band_gap_eV": 0.0, "states_at_fermi_level_per_eV_per_atom": 0.41, "unenhanced_sommerfeld_coefficient_mJ_per_K2_per_mol_of_atoms": 0.96, "density_g_per_cm3": 5.34, "volume_Å3_per_atom": 22.79, "magnetic_order": "none", "dimensions_of_bonding": 3, "is_polar": false, "nearest_neighbours_Å": {"Si–Si": 2.33, "Ag–Si": 2.53, "Sr–Ag": 3.31, "Sr–Si": 3.35}, "neighbours": {"Sr1": "4 Ag at 3.31 Å and 8 Si at 3.35 Å", "Sr2": "6 Si (4 at 3.36 and 2 at 3.44 Å) and 8 Ag (2 at 3.39 and 6 at 3.41 Å) [1 more Si at 3.95 Å]", "Ag1": "4 Si (2 at 2.61 and 2 at 2.62 Å), 4 Ag at 3.14 Å and 4 Sr (2 at 3.39 and 2 at 3.41 Å)", "Ag2": "3 Si (1 at 2.53 and 2 at 2.56 Å) and 6 Sr (2 at 3.31 and 4 at 3.41 Å)", "Si1": "1 Si at 2.33 Å, 2 Ag at 2.56 Å and 6 Sr (4 at 3.35 and 2 at 3.44 Å)", "Si2": "5 Ag (1 at 2.53, 2 at 2.61 and 2 at 2.62 Å) and 4 Sr at 3.36 Å [1 more Sr at 3.95 Å]"}, "lowest_mixture_of_other_formulas": [{"formula": "Sr2AgSi3", "space_group": "Fmmm", "share_of_atoms": 0.727, "formation_energy_eV_per_atom": -0.532, "structure_is_by_analogy": true}, {"formula": "SrAg5", "space_group": "P6/mmm", "share_of_atoms": 0.182, "formation_energy_eV_per_atom": -0.181, "structure_is_from": "the Materials Project"}, {"formula": "Ag", "share_of_atoms": 0.091}], "energy_above_that_mixture_meV_per_atom": 82}, "structure": {"cell": {"a": 4.422, "b": 4.456, "c": 25.45}, "sites": [["Sr", "2a", 0, 0, 0], ["Sr", "4j", 0.5, 0, 0.1489], ["Ag", "4i", 0, 0, 0.2499], ["Ag", "4j", 0.5, 0, 0.4037], ["Si", "4i", 0, 0, 0.4541], ["Si", "4j", 0.5, 0, 0.3041]], "relaxed_in": "r²SCAN", "before_relaxation": {"source": "a calculated one from the Alexandria database", "space_group": "Immm", "cell": {"a": 4.442, "b": 4.48, "c": 25.621}, "sites": [["Sr", "2a", 0, 0, 0], ["Sr", "4j", 0.5, 0, 0.1483], ["Ag", "4i", 0, 0, 0.2501], ["Ag", "4j", 0.5, 0, 0.4039], ["Si", "4i", 0, 0, 0.4542], ["Si", "4j", 0.5, 0, 0.3044]]}}, "notes_on_the_results": {"notes": ["No lower state came from starting with parallel or opposed spins."]}, "run_times": {"relaxation_and_ground_state": ["The learned potential PET-MAD, first guess at the structure, which DFT may not use (11 atoms): 9 s on 4 vCPUs (AMD EPYC).", "r²SCAN single point, 8 runs (11 atoms): from 13 s (128 k-points, light settings) to 41 s (128 k-points, spin-polarised, light settings) on 4 vCPUs (AMD EPYC), summing to 2.8 min.", "r²SCAN single point, 5 runs: from 10 s (11 atoms, 400 k-points) to 30 s (22 atoms, 120 k-points, spin-polarised, light settings) on 16 vCPUs (AMD EPYC), summing to 1.9 min.", "r²SCAN relaxation, 2 runs (11 atoms): 11 s (144 k-points, 4 steps) and 15 s (400 k-points, 5 steps) on 16 vCPUs (AMD EPYC).", "r²SCAN single point with band energies (11 atoms, 200 k-points, bands at 171 k-points): 14 s on 16 vCPUs (AMD EPYC).", "Together these used 52 vCPU-minutes."]}}